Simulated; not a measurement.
{"formula": "TaS3", "space_group": "P2_1/m", "property": "one free layer's structure and bands, and the energy to peel it off the crystal", "method": {"name": "r²SCAN+rVV10", "program": "dft", "known_error": "In our tests its exfoliation energies lay within the wide scatter of measurements for three crystals and 35% under the one measurement for a fourth, and of gapless layers only graphene has been compared, whose work function it put 0.3 eV too low."}, "notes": ["The layer's values leave out spin–orbit coupling.", "The shortest contact between the crystal's layers is S–S.", "The layer was relaxed with about 14 Å of vacuum between its images, keeping its symmetry, and wasn't tested for distortions or unstable vibrations. Its cell is converged to about 0.3% by its stress, with any steps made between relaxations in fixed cells.", "The space group and the ground state are the bulk crystal's, as are the sizes of the errors in the later notes, though their warnings about the method hold for the layer too.", "The remaining notes are on the crystal's structure and ground state.", "A crystal with this formula and space group has been made, but this one began from another, predicted structure, and needn't have the same arrangement of atoms."], "values": {"exfoliation_energy_meV_per_Å2": 27.5, "exfoliation_energy_meV_per_atom": 57, "layer_band_gap_eV": 0.0, "layer_states_at_fermi_level_per_eV_per_atom": 0.24, "layer_work_function_eV": 4.96, "layer_magnetic_order": "none", "layer_thickness_between_outermost_nuclei_Å": 5.73, "layer_strain_when_freed_percent": 0.0, "layer_spacing_in_the_crystal_Å": 8.76, "shortest_contact_between_layers_Å": 3.65}, "structure": {"free_layer": {"layer_group_in_its_standard_setting": "pmmn", "cell": {"a": 3.342, "b": 4.934, "gamma": 90.0}, "columns": ["element", "x", "y", "height_Å"], "atoms": [["Ta", 0.75, 0.25, -1.482], ["Ta", 0.25, 0.75, 1.482], ["S", 0.25, 0.0037, -2.863], ["S", 0.25, 0.4963, -2.863], ["S", 0.75, 0.75, -0.402], ["S", 0.25, 0.25, 0.402], ["S", 0.75, 0.5037, 2.863], ["S", 0.75, 0.9963, 2.863]], "relaxed_in": "r²SCAN+rVV10"}, "bulk_crystal": {"cell": {"a": 4.934, "b": 3.342, "c": 8.842, "beta": 97.86}, "sites": [["Ta", "2e", 0.2087, 0.25, 0.3314], ["S", "2e", 0.0757, 0.25, 0.8271], ["S", "2e", 0.585, 0.25, 0.8277], ["S", "2e", 0.7387, 0.25, 0.4538]], "relaxed_in": "r²SCAN+rVV10", "starting_structure": "a calculated one from the Alexandria database"}}, "ground_state": {"method": "r²SCAN+rVV10", "program": "dft", "energy_above_hull_meV_per_atom": 46, "magnetic_order": "none"}, "notes_on_the_results": {"notes": ["The remaining notes are on the crystal's structure and ground state.", "The crystal lies 46 meV per atom above another structure of this formula, a measured one (COD 4514335) in space group P2_1/m too but with its atoms arranged differently."]}, "run_times": {"this_property": ["r²SCAN+rVV10 single point, 6 runs (8 atoms): from 8 s (187 k-points, cell with vacuum) to 29 s (1,496 k-points) on 16 vCPUs (AMD EPYC), summing to 85 s.", "r²SCAN+rVV10 single point (8 atoms, 187 k-points, cell with vacuum): 13 s on 4 vCPUs (AMD EPYC).", "r²SCAN+rVV10 relaxation in a fixed cell, 3 runs (8 atoms, 187 k-points, cell with vacuum, 4 steps): 9 to 14 s each on 16 vCPUs (AMD EPYC), summing to 36 s.", "r²SCAN+rVV10 single point with band energies (8 atoms, 187 k-points, bands at 156 k-points, cell with vacuum): 13 s on 16 vCPUs (AMD EPYC).", "Together these used 37 vCPU-minutes."]}}